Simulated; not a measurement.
{"material": "Pt₃In₇ with Fe on 2 of 6 Pt sites", "family": "alloyed compounds of solder joints and wire bonds", "design": {"compound": "Pt3In7", "pad_additive": "Fe", "pad_percent": 30, "solder_additive": "none", "solder_percent": 40}, "formula": "Pt2FeIn7", "started_from": "a measured structure of the plain compound (Friedrich and Köhler, Zeitschrift für Kristallographie - New Crystal Structures 217, 24, 2002; Crystallography Open Database 8100596)", "space_group_of_that_start": "Im-3m", "method": "r²SCAN, at 0 K, with the cell and atoms relaxed and without spin–orbit coupling", "check_against_measurements": {"summary": "For plain compounds the change of volume passed its check against diffraction, where differences between two missed by 1.6 percentage points (root mean square, 106 crystals), or 2.1 for those of Fe and Co (19). So did an additive's effect on it in alloys without Fe or Co, missing by 0.8 in 10 series. The heat was compared with calorimetry on 52 crystals, and on 11 additions, whose effects it missed by 3.7 kJ for each mole of atoms, against a bar of 2.5, and the energy above rivals is unchecked.", "properties": {"change of volume": {"bar": "missed, with an error in an additive's effect of 1.01 percentage points in alloys with Fe or Co, the only ones that missed, against a bar of 1 and 1.7 for predicting no change", "least_change_taken_as_resolved": "2.2 percentage points"}, "heat of reaction": {"bar": "missed, with an error in a change of 11 kJ for each mole of atoms, against a bar of 8 and 27 for predicting no change", "least_change_taken_as_resolved": "11.1 kJ/mol of atoms"}}}, "warnings": "The compound is in the lowest of the ordered structures that were tried, which isn't always the one that is known, and it may form only when hot or under pressure. Most measured compounds of Cu, Ni, Fe and Co give out more heat than is calculated, so a positive heat needn't mean that one doesn't form. The rivals are the elements and a list of binary compounds, calculated in the same way, with no solid solutions or ternary compounds. Phonons aren't tested.", "volume_change_on_forming_from_the_solid_elements_percent": -5.81, "heat_of_formation_kJ_per_mole_of_atoms": -30.24, "energy_above_its_rivals_kJ_per_mole_of_atoms": 4.96, "rivals_lowest_mixture_by_shares_of_the_atoms": {"Fe": 0.1, "In": 0.3, "PtIn2": 0.6}, "largest_move_of_an_atom_on_relaxing_angstrom": 0.21, "largest_strain_of_the_cells_shape_percent": 0.7, "passes_the_test_of_stability": true, "test_of_stability": "On relaxing, no atom moves by over 0.6 Å and the cell's shape strains by at most 12%. The crystal also lies at most 5 kJ for each mole of atoms above its rivals, or, if the compound without additives already lies above its own rivals, at most 5 kJ more than that.", "volume_cubic_angstrom_per_atom": 21.312, "density_g_per_cm3": 9.738, "structure_before_relaxing": {"cell_angstrom": [[-4.7146, 4.7146, 4.7146], [4.7146, -4.7146, 4.7146], [4.7146, 4.7146, -4.7146]], "symbols": ["Fe", "Fe", "Pt", "Pt", "Pt", "Pt", "In", "In", "In", "In", "In", "In", "In", "In", "In", "In", "In", "In", "In", "In"], "fractional_positions": [[0.3462, 0.3462, 0.0], [0.6538, 0.6538, 0.0], [0.3462, 0.0, 0.3462], [0.6538, 0.0, 0.6538], [-0.0, 0.6538, 0.6538], [-0.0, 0.3462, 0.3462], [0.25, 0.75, 0.5], [0.75, 0.25, 0.5], [0.25, 0.5, 0.75], [0.75, 0.5, 0.25], [0.5, 0.25, 0.75], [0.5, 0.75, 0.25], [0.3254, 0.0, -0.0], [0.6746, 0.0, 0.0], [-0.0, 0.6746, -0.0], [0.0, 0.3254, 0.0], [0.6746, 0.6746, 0.6746], [0.3254, 0.3254, 0.3254], [0.0, 0.0, 0.6746], [-0.0, -0.0, 0.3254]]}, "structure_after_relaxing": {"cell_angstrom": [[-4.7566, 4.7566, 4.7097], [4.7566, -4.7566, 4.7097], [4.7566, 4.7566, -4.7097]], "symbols": ["Fe", "Fe", "Pt", "Pt", "Pt", "Pt", "In", "In", "In", "In", "In", "In", "In", "In", "In", "In", "In", "In", "In", "In"], "fractional_positions": [[0.36824, 0.36824, -0.0], [0.63176, 0.63176, 0.0], [0.34456, 0.0, 0.34456], [0.65544, 0.0, 0.65544], [-0.0, 0.65544, 0.65544], [-0.0, 0.34456, 0.34456], [0.25, 0.75, 0.5], [0.75, 0.25, 0.5], [0.24748, 0.5, 0.74748], [0.75252, 0.5, 0.25252], [0.5, 0.24748, 0.74748], [0.5, 0.75252, 0.25252], [0.32537, 0.00573, 0.0], [0.67463, -0.00573, 0.0], [-0.00573, 0.67463, -0.0], [0.00573, 0.32537, -0.0], [0.67463, 0.67463, 0.68037], [0.32537, 0.32537, 0.31963], [0.00573, 0.00573, 0.68037], [-0.00573, -0.00573, 0.31963]]}, "additives_sites": "One ordered arrangement, the lowest that the learned potential PET-MAD found on relaxing candidates. It also gave the starting volume.", "moments_from_a_parallel_start_bohr_magnetons": [2.56, 2.56, -0.02, -0.02, -0.02, -0.02, -0.0, -0.0, -0.02, -0.02, -0.02, -0.02, -0.01, -0.01, -0.01, -0.01, -0.01, -0.01, -0.01, -0.01], "unused_percentage": "Where the design's additive is \"none\", nothing is added, and the percentage beside it has no effect.", "run_times": ["search of arrangements with the learned potential PET-MAD (20 atoms): 22 s on 16 vCPUs (Intel Xeon).", "r²SCAN relaxation of the cell, 4 runs (20 atoms): 235 to 906 s each on 16 vCPUs (Intel Xeon)."]}